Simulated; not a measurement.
{"formula": "Ru4RhAl5", "space_group": "P4/mmm", "property": "phonon-limited electrical resistivity", "method": {"name": "Harmonic phonons and their coupling to the electrons by linear response in r²SCAN, without spin–orbit coupling, and then the Boltzmann equation, whose result our own script scales to the converged plasma energy", "program": "dft", "known_error": "In our tests it gave 0.35 to 1.6 times the measured resistivities of 37 compounds, and typically 0.85 times."}, "notes": ["The mesh of phonons stands for a supercell 12 Å wide. The electrons' smearing of 0.4 eV, with which the phonons were calculated, can hide a weak charge-density wave. For the sums over the Fermi surface, the phonons and their coupling were interpolated onto a much denser mesh.", "The resistivity that is given without an axis is the inverse of the conductivity's mean over directions, the mean free path is a mean too, and the plasma energy a root mean square.", "In our tests on 20 superconductors, λ in r²SCAN was typically 1.5 times the value inferred from experiment."], "caution": "Some of these results are doubtful; see the notes after them.", "values": {"resistivity_300K_microohm_cm": 9.0, "resistivity_by_axis_300K_microohm_cm": {"a": 7.9, "c": 12}, "resistivity_rise_300K_percent_per_K": 0.38, "resistivity_77K_microohm_cm": 1.2, "resistivity_of_8nm_wire_along_best_of_three_axes_300K_microohm_cm": 13, "current_weighted_mean_free_path_300K_nm": 9.6, "drude_lifetime_300K_fs": 12, "electronic_thermal_conductivity_by_wiedemann_franz_300K_W_per_m_K": 81, "plasma_energy_eV": 6.6, "plasma_energy_by_axis_eV": {"a": 7.0, "c": 5.6}, "root_mean_square_fermi_speed_1e6_m_per_s": 0.57, "states_of_both_spins_at_fermi_level_per_eV_per_atom": 0.67, "electron_phonon_coupling_lambda": 0.35, "transport_electron_phonon_coupling": 0.37, "phonon_energy_below_which_half_of_the_transport_coupling_lies_meV": 20, "phonon_energy_below_which_half_of_the_resistivity_at_77K_lies_meV": 18}, "structure": {"cell": {"a": 2.979, "c": 14.926}, "sites": [["Ru", "2g", 0, 0, 0.2], ["Ru", "2g", 0, 0, 0.4001], ["Rh", "1a", 0, 0, 0], ["Al", "1d", 0.5, 0.5, 0.5], ["Al", "2h", 0.5, 0.5, 0.1024], ["Al", "2h", 0.5, 0.5, 0.3]], "relaxed_in": "r²SCAN", "starting_structure": "a calculated one from the Alexandria database"}, "ground_state": {"method": "r²SCAN", "program": "dft", "energy_above_hull_meV_per_atom": 7, "magnetic_order": "none"}, "notes_on_the_results": {"notes": ["In μΩ cm, the resistivity is 1207 times the transport coupling, λ_tr, over the square of the plasma energy in eV, times 0.94 for how fully 300 K excites the phonons, and times 0.93 for the rest: the current favours the states that scatter least, and the bands change within kT of the Fermi level. The rise with temperature and the value at 77 K are by Ziman's formula, which at 77 K lay 10 to 80% above the full Boltzmann equation in our tests.", "The wire is a square one along a, the best of three directions at right angles, whose walls scatter every electron diffusely. Wires in other directions may differ: in our two tests on cubic metals, they gave up to 7% more in NiAl, and about twice as much in ReO₃.", "The mean free path isn't scaled to the converged plasma energy, and its convergence with the mesh for the Fermi surface wasn't checked. With an eighth of the points on the mesh for the Fermi surface, the resistivity comes out within 1%, and the wire's differs by under 1%. The full mesh's density of states is within 3% of the converged one. The phonons' own mesh wasn't refined. At q = (0, 0, 0.5), q = (0.5, 0, 0.5) and q = (0.5, 0.5, 0.5) in the reciprocal axes of the cell that is given, where a distortion would double the primitive cell, the phonons are merely interpolated, so an instability there could be missed."]}, "run_times": {"this_property": ["r²SCAN single point, 2 runs (10 atoms): 4 s (64 k-points) and 18 s (676 k-points) on 4 vCPUs.", "r²SCAN relaxation (10 atoms, 324 k-points, 4 steps): 7 s on 16 vCPUs (Intel Xeon).", "r²SCAN DFPT electron–phonon coupling with its ground state, Boltzmann resistivity and Eliashberg equations (10 atoms, 432 k-points, 16-point q-mesh, 8,192-point fine k- and q-mesh): 15 min on 60 vCPUs (Intel Xeon).", "Together these used 15 vCPU-hours."]}}